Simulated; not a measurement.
{"formula": "K6Cd2O5", "space_group": "Cm", "property": "band gap", "method": {"name": "HSE06, without phonons or spin–orbit coupling, but for the values that name the coupling", "program": "dft", "known_error": "In our tests on 31 oxides and halides of Zn, Cd, Ga, In, Ge, Sn or Sb, HSE06's gap was nearly always narrower than the measured one, by 0.55 eV on average."}, "notes": ["HSE06's band edges were sought on its k-mesh, at points where the ground state's bands lie at or near their edges, and where its own levels pointed to a narrower gap. So a place that symmetry doesn't fix is usually taken from those bands, and is only rough.", "Coordinates of k are in the reciprocal axes of the conventional cell."], "structure": {"cell": {"a": 6.81, "b": 12.227, "c": 6.863, "beta": 99.45}, "sites": [["K", "2a", 0, 0, 0], ["K", "2a", 0.3577, 0, 0.3712], ["K", "4b", 0.1451, 0.2711, 0.6593], ["K", "4b", 0.2177, 0.2694, 0.1546], ["Cd", "2a", 0.4571, 0, 0.8638], ["Cd", "2a", 0.9119, 0, 0.4781], ["O", "2a", 0.6968, 0, 0.6673], ["O", "4b", 0.0407, 0.1344, 0.3506], ["O", "4b", 0.395, 0.1587, 0.9139]], "relaxed_in": "r²SCAN", "starting_structure": "a calculated one from the Open Quantum Materials Database"}, "values": {"band_gap_eV": 2.44, "gap_type": "indirect, but nearly direct", "valence_top_at": "near k = (0.25, 0, −0.35)", "conduction_bottom_at": "Γ", "least_direct_gap_eV": 2.47, "least_direct_gap_at": "Γ", "band_gap_with_spin_orbit_eV": 2.44}, "ground_state": {"method": "r²SCAN", "program": "dft", "energy_above_hull_meV_per_atom": 59, "band_gap_eV": 1.56, "magnetic_order": "none"}, "notes_on_the_results": {"notes": ["Spin–orbit coupling doesn't change the gap in r²SCAN on this structure, and so is taken not to change HSE06's."]}, "run_times": {"this_property": ["HSE06 single point with band energies (13 atoms, 36 k-points, bands at 4 k-points): 36 s on 16 vCPUs (Intel Xeon).", "r²SCAN+SOC single point with band energies (13 atoms, 36 k-points, with a search for the band edges over many further k-points): 77 s on 16 vCPUs (Intel Xeon).", "Together these used 30 vCPU-minutes.", "Of these, the runs added for a study of the band edges with spin–orbit coupling (methods run: r²SCAN+SOC) used 21 vCPU-minutes.", "A calculation may also rest on runs that weren't added for it."]}}